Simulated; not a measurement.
{"formula": "KLuS2", "space_group": "R-3m", "property": "phonon spectrum", "method": {"name": "harmonic phonons by finite displacements in r²SCAN", "program": "The DFT code for the forces and phonopy 4.13 for the interpolation, with our own scripts for the force constants and sums", "known_error": "In our tests of r²SCAN on insulators without moments, the highest optical frequency at Γ, without any longitudinal shift, was typically 1.3% from the measured one (91 crystals) and the entropy at 298 K 1.2% (62), with nine in ten within about 6 and 4%, but one soft polar mode was 30% too low."}, "notes": ["The force constants are from frozen waves at 8 distinct wavevectors, on a superlattice that is at least 15 Å across.", "The LO–TO splitting is from Born charges and ε∞ found by perturbation theory with r²SCAN.", "The optical frequencies at Γ are without the shift of the longitudinal modes.", "The sums over the modes are given whether or not the crystal survives to each temperature, and leave out anharmonicity and thermal expansion.", "An instability between the calculated wavevectors could be missed, as could a weak one to a uniform strain.", "The Debye temperature is that of a Debye spectrum with the same mean frequency, and can lie far from the usual one, which rests on the sound waves.", "The dispersion's lines are in the reciprocal axes of the conventional cell, and run from Γ up to the wave that doubles the primitive cell. A point with * is interpolated, which is least sure for the lowest branches, and can make a real mode imaginary. At ζ = 0 the longitudinal modes have their shift for that direction.", "Wavevectors q are in the reciprocal axes of the conventional cell.", "The remaining notes are on the crystal's structure and ground state.", "The gap in r²SCAN is typically 20 to 30% too narrow, by our tests."], "values": {"has_imaginary_modes": false, "highest_frequency_cm-1": 303, "optical_frequencies_at_gamma_cm-1": [101, 101, 167, 184, 184, 220, 220, 245, 286], "highest_longitudinal_frequency_at_gamma_cm-1": 303, "frequencies_at_zone_boundary_cm-1": {"q = (0, 0, 3/2)": [40, 40, 70, 96, 96, 161, 180, 180, 223, 223, 294, 300], "q = (0, 1/2, 1)": [76, 78, 106, 111, 138, 165, 214, 214, 224, 227, 257, 287], "q = (1/2, 0, 1/2)": [80, 82, 105, 134, 135, 145, 210, 218, 230, 232, 253, 286]}, "dispersion_cm-1": {"(ζ, 0, 0)": {"ζ = 0": [0, 0, 0, 100, 101, 167, 184, 220, 220, 245, 286, 297], "ζ = 3/8*": [75, 79, 104, 120, 138, 143, 205, 217, 221, 246, 257, 288], "ζ = 3/4": [56, 58, 89, 103, 133, 154, 198, 214, 220, 249, 266, 285], "ζ = 9/8*": [48, 49, 66, 97, 108, 157, 184, 217, 222, 222, 284, 296], "ζ = 3/2": [76, 78, 106, 111, 138, 165, 214, 214, 224, 227, 257, 287]}, "(ζ, ζ, 0)": {"ζ = 0": [0, 0, 0, 100, 101, 167, 184, 220, 220, 245, 286, 297], "ζ = 1/6*": [64, 72, 104, 108, 128, 146, 203, 212, 225, 252, 262, 287], "ζ = 1/4": [79, 92, 113, 119, 136, 146, 213, 218, 231, 247, 253, 279], "ζ = 1/3*": [81, 110, 110, 133, 136, 137, 220, 222, 224, 252, 253, 276], "ζ = 1/2": [76, 78, 106, 111, 138, 165, 214, 214, 224, 227, 257, 287]}, "(0, 0, ζ)": {"ζ = 0": [0, 0, 0, 100, 100, 183, 184, 184, 220, 220, 286, 303], "ζ = 3/8*": [14, 14, 24, 100, 100, 181, 183, 183, 220, 220, 287, 303], "ζ = 3/4*": [27, 27, 46, 98, 98, 173, 182, 182, 222, 222, 290, 302], "ζ = 9/8*": [37, 37, 63, 97, 97, 165, 180, 180, 222, 222, 293, 301], "ζ = 3/2": [40, 40, 70, 96, 96, 161, 180, 180, 223, 223, 294, 300]}}, "density_of_states": {"bin_width_cm-1": 20, "percent_of_modes": [0, 1, 3, 9, 6, 13, 8, 9, 1, 2, 14, 11, 11, 4, 8, 0]}, "mean_frequency_cm-1": 173, "mean_frequency_by_element_cm-1": {"K": 129, "Lu": 103, "S": 229}, "debye_temperature_of_the_mean_frequency_K": 331, "widest_gap_cm-1": 0, "zero_point_energy_meV_per_atom": 32.1, "vibrational_free_energy_meV_per_atom": {"50 K": 32, "100 K": 28, "200 K": 9, "298 K": -20, "600 K": -153, "1000 K": -388}, "vibrational_entropy_J_per_K_mol_atoms": {"50 K": 3.4, "100 K": 11.0, "200 K": 24.1, "298 K": 33.1, "600 K": 49.9, "1000 K": 62.5}, "isochoric_heat_capacity_J_per_K_mol_atoms": {"50 K": 6.9, "100 K": 15.3, "200 K": 21.6, "298 K": 23.3, "600 K": 24.5, "1000 K": 24.8}, "isochoric_specific_heat_at_298_K_J_per_g_K": 0.336, "mean_on_site_force_constant_N_per_m": {"K": 41, "Lu": 136, "S": 104}, "rms_displacement_along_one_axis_at_298_K_Å": {"K": 0.119, "Lu": 0.084, "S": 0.088}, "rms_displacement_along_one_axis_at_0_K_Å": {"K": 0.06, "Lu": 0.034, "S": 0.051}, "rms_displacement_by_axis_at_298_K_Å": {"K": {"c": 0.109, "perpendicular to c": 0.123}, "Lu": {"c": 0.091, "perpendicular to c": 0.08}, "S": {"c": 0.09, "perpendicular to c": 0.087}}}, "measured": ["Measured: highest zone-centre phonon 287 cm⁻¹ (single crystal, 300 K, Raman)."], "structure": {"cell": {"a": 3.952, "c": 21.904}, "sites": [["K", "3a", 0, 0, 0], ["Lu", "3b", 0, 0, 0.5], ["S", "6c", 0, 0, 0.2331]], "relaxed_in": "r²SCAN", "starting_structure": "a measured one from the Crystallography Open Database"}, "ground_state": {"method": "r²SCAN", "program": "dft", "energy_above_hull_meV_per_atom": 0, "magnetic_order": "none"}, "notes_on_the_results": {"notes": ["The zone's boundary is listed only where a wave doubles the cell. The softest mode there has 81% of its kinetic energy on Lu and 19% on S, and moves the atoms mostly perpendicular to c. Lu moves furthest.", "The spectrum has no gap wider than 6 cm⁻¹."]}, "run_times": {"this_property": ["r²SCAN single point, 19 runs: from 8 s (4 atoms, 256 k-points) to 38 s (8 atoms, 128 k-points) on 4 vCPUs, summing to 8.0 min.", "r²SCAN single point, 15 runs (16 atoms, 64 k-points): 15 to 22 s each on 16 vCPUs, summing to 4.4 min.", "r²SCAN DFPT permittivity and Born charges with their ground state (4 atoms, 108 k-points, further k-points of its own for the field's response): 23 s on 4 vCPUs (Intel Xeon).", "phonopy, phonon spectrum and thermal properties from given force constants (4 atoms): 1 s on 4 vCPUs (Intel Xeon).", "phonopy, phonon density of states from given force constants (4 atoms): 1 s on 4 vCPUs (Intel Xeon).", "phonopy, phonon dispersion from given force constants (4 atoms): 1 s on 4 vCPUs (Intel Xeon).", "Together these used 1.7 vCPU-hours."]}}